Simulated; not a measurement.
{"series": "Quadrupole couplings: pairs of H in oxygen vacancies in amorphous In–Zn oxide (In:Zn = 1:2)", "what_changes": "the site", "about": "These values are gathered from the members' own records, and the series may have further members that aren't given here. A pair of members is compared in the methods that have both. The methods disagree on it if two put it in opposite orders, each by more than any stated margin, and it's otherwise too close to tell if one is within that margin. Signs are counted likewise. A percentage is null where the mean size is within the margin. Agreement between methods doesn't show that they're right.", "quantities": [{"quantity": "the size of ²H's C_Q at an H on metal at charge +2, in MHz", "methods_and_checks": ["Plane-wave PAW DFT in VASP 6.6.1, with the potentials In_d, Ga_d_GW, Zn, O and H, at 450 eV, in a periodic amorphous cell of about 72 metal atoms, made self-consistent at the one k-point (¼, ¼, ¼). Each run begins with a rough one in PBEsol, which in a charged cell gives a BRMIX warning, as it starts from neutral atoms. Every run is a single point at a structure that r²SCAN relaxed in our DFT code, in a cell that a learned potential had quenched. A defect's structure is a minimum from a search about one site. It needn't be the lowest there, nor its charge the stable one. The cell has one defect for about 100 O, and a uniform background cancels any charge. Its O are matched to the perfect film's by the least movement, which also names any vacant site, and a distance from the defect is from the nearest of that site and its H. r²SCAN and LAK are meta-GGAs, and HSE06 is a screened hybrid. A quadrupole coupling, as NMR sees it, is C_Q = eQV_zz/h, where V_zz is the largest principal value in size of the electric field gradient at the nucleus, with the atoms at rest and no spin. η is that tensor's asymmetry, from 0 to 1, and near 1 the sign of C_Q means little. Q is 2.85783 for ²H, −25.58 for ¹⁷O, 772 for ¹¹⁵In, 107 for ⁷¹Ga and 122 for ⁶⁷Zn, in mb (Pyykkö, Mol. Phys. 116, 1328, 2018), the last good to 8%. The cores are frozen, so their polarisation is left out. The atoms described are any H, any hydroxyl's O, the nearest metal to any H on metal and, where electrons are trapped, the nearby metal or pair of metals whose spheres gain most s electrons in r²SCAN. Beside an H, those must also match the metals that hold the electrons in our DFT code. If that leaves no O or no metal, the most changed one is added, which is that within 4 Å whose 1s level the defect moves most, up or down. In, Ga and Zn count as bonded to O within 2.65, 2.35 and 2.5 Å, and to H within 2.45, 2.2 and 2.25, and H to O within 1.3. Against PySCF's r²SCAN with all electrons in 11 small molecules, the gradients at In, Ga and Zn were on average 10 to 12% too small with the usual potentials, and 2 to 4% with semicore ones, which free the next s and p shells. With either they were about 4% too small at O, and 3% too large at H. In four cells of amorphous InGaZnO₄, semicore potentials raised In's by 10%, Ga's by 9% and Zn's by 4%. No value here is corrected for that. In five defects' cells with the usual potentials, a cutoff of 600 eV or four k-points moved an element's in r²SCAN by under 1% on average. No larger cell was tried, and no second code has repeated a film. Against seven measured couplings of Zn, Ga and O in crystalline oxides and hydroxides, r²SCAN's median miss was 20%, which misses our bar of 15%, LAK's 20% and HSE06's 18%. r²SCAN's were 20 to 26% too small at three Ga, 43% at the one Zn, and up to 17% too large at three O. With semicore potentials, which we tried afterwards, its median miss was 18%. We found none at In or H, or in a film."], "members": [{"r²SCAN": 0.039, "LAK": 0.041, "HSE06": 0.04}, {"r²SCAN": 0.058, "LAK": 0.06, "HSE06": 0.06}, {"r²SCAN": 0.048, "LAK": 0.05, "HSE06": 0.049}, {"r²SCAN": 0.049, "LAK": 0.051, "HSE06": 0.051}, {"r²SCAN": 0.049, "LAK": 0.051, "HSE06": 0.052}, {"r²SCAN": 0.041, "LAK": 0.043, "HSE06": 0.043}]}, {"quantity": "the size of ²H's C_Q at an H on metal at charge 0, in MHz", "methods_and_checks": ["Plane-wave PAW DFT in VASP 6.6.1, with the potentials In_d, Ga_d_GW, Zn, O and H, at 450 eV, in a periodic amorphous cell of about 72 metal atoms, made self-consistent at the one k-point (¼, ¼, ¼). Each run begins with a rough one in PBEsol, which in a charged cell gives a BRMIX warning, as it starts from neutral atoms. Every run is a single point at a structure that r²SCAN relaxed in our DFT code, in a cell that a learned potential had quenched. A defect's structure is a minimum from a search about one site. It needn't be the lowest there, nor its charge the stable one. The cell has one defect for about 100 O, and a uniform background cancels any charge. Its O are matched to the perfect film's by the least movement, which also names any vacant site, and a distance from the defect is from the nearest of that site and its H. r²SCAN and LAK are meta-GGAs, and HSE06 is a screened hybrid. A quadrupole coupling, as NMR sees it, is C_Q = eQV_zz/h, where V_zz is the largest principal value in size of the electric field gradient at the nucleus, with the atoms at rest and no spin. η is that tensor's asymmetry, from 0 to 1, and near 1 the sign of C_Q means little. Q is 2.85783 for ²H, −25.58 for ¹⁷O, 772 for ¹¹⁵In, 107 for ⁷¹Ga and 122 for ⁶⁷Zn, in mb (Pyykkö, Mol. Phys. 116, 1328, 2018), the last good to 8%. The cores are frozen, so their polarisation is left out. The atoms described are any H, any hydroxyl's O, the nearest metal to any H on metal and, where electrons are trapped, the nearby metal or pair of metals whose spheres gain most s electrons in r²SCAN. Beside an H, those must also match the metals that hold the electrons in our DFT code. If that leaves no O or no metal, the most changed one is added, which is that within 4 Å whose 1s level the defect moves most, up or down. In, Ga and Zn count as bonded to O within 2.65, 2.35 and 2.5 Å, and to H within 2.45, 2.2 and 2.25, and H to O within 1.3. Against PySCF's r²SCAN with all electrons in 11 small molecules, the gradients at In, Ga and Zn were on average 10 to 12% too small with the usual potentials, and 2 to 4% with semicore ones, which free the next s and p shells. With either they were about 4% too small at O, and 3% too large at H. In four cells of amorphous InGaZnO₄, semicore potentials raised In's by 10%, Ga's by 9% and Zn's by 4%. No value here is corrected for that. In five defects' cells with the usual potentials, a cutoff of 600 eV or four k-points moved an element's in r²SCAN by under 1% on average. No larger cell was tried, and no second code has repeated a film. Against seven measured couplings of Zn, Ga and O in crystalline oxides and hydroxides, r²SCAN's median miss was 20%, which misses our bar of 15%, LAK's 20% and HSE06's 18%. r²SCAN's were 20 to 26% too small at three Ga, 43% at the one Zn, and up to 17% too large at three O. With semicore potentials, which we tried afterwards, its median miss was 18%. We found none at In or H, or in a film."], "members": [{"r²SCAN": 0.035, "LAK": 0.036, "HSE06": 0.037}, {"r²SCAN": 0.041, "LAK": 0.043, "HSE06": 0.043}, {"note": "Its form lies over another that a wider search found at its site.", "r²SCAN": 0.043, "LAK": 0.045, "HSE06": 0.045}, {"note": "Its form lies over another that a wider search found at its site.", "r²SCAN": 0.055, "LAK": 0.057, "HSE06": 0.058}, {"note": "Its form leaves a lasting rearrangement of the film.", "r²SCAN": 0.052, "LAK": 0.053, "HSE06": 0.054}, {"note": "Its form leaves a lasting rearrangement of the film.", "r²SCAN": 0.053, "LAK": 0.055, "HSE06": 0.056}, {"note": "Its form leaves a lasting rearrangement of the film.", "r²SCAN": 0.046, "LAK": 0.049, "HSE06": 0.048}, {"note": "Its form leaves a lasting rearrangement of the film.", "r²SCAN": 0.039, "LAK": 0.04, "HSE06": 0.041}, {"r²SCAN": 0.05, "LAK": 0.052, "HSE06": 0.052}, {"r²SCAN": 0.051, "LAK": 0.052, "HSE06": 0.052}, {"r²SCAN": 0.048, "LAK": 0.05, "HSE06": 0.049}, {"r²SCAN": 0.096, "LAK": 0.098, "HSE06": 0.099}, {"r²SCAN": 0.063, "LAK": 0.066, "HSE06": 0.065}, {"r²SCAN": 0.049, "LAK": 0.05, "HSE06": 0.05}, {"r²SCAN": 0.051, "LAK": 0.053, "HSE06": 0.052}, {"r²SCAN": 0.036, "LAK": 0.038, "HSE06": 0.038}], "agreement": {"margin": 0.002, "all methods": {"on_each_member's_sign": {"agree": 16, "disagree": 0}, "on_each_pair's_order": {"agree": 98, "disagree": 0, "too_close_to_tell": 22}}, "LAK against r²SCAN": {"on_each_member's_sign": {"agree": 16, "disagree": 0}, "on_each_pair's_order": {"agree": 98, "disagree": 0, "too_close_to_tell": 22}, "mean_difference": 0.00181, "mean_absolute_difference_as_percent_of_the_mean_size": 3.6, "mean_absolute_difference_in_changes_between_members_as_percent_of_their_mean_size": 5.0}, "HSE06 against r²SCAN": {"on_each_member's_sign": {"agree": 16, "disagree": 0}, "on_each_pair's_order": {"agree": 100, "disagree": 0, "too_close_to_tell": 20}, "mean_difference": 0.00194, "mean_absolute_difference_as_percent_of_the_mean_size": 3.8, "mean_absolute_difference_in_changes_between_members_as_percent_of_their_mean_size": 5.3}}}, {"quantity": "the size of ²H's C_Q at a hydroxyl's H at charge +2, in MHz", "methods_and_checks": ["Plane-wave PAW DFT in VASP 6.6.1, with the potentials In_d, Ga_d_GW, Zn, O and H, at 450 eV, in a periodic amorphous cell of about 72 metal atoms, made self-consistent at the one k-point (¼, ¼, ¼). Each run begins with a rough one in PBEsol, which in a charged cell gives a BRMIX warning, as it starts from neutral atoms. Every run is a single point at a structure that r²SCAN relaxed in our DFT code, in a cell that a learned potential had quenched. A defect's structure is a minimum from a search about one site. It needn't be the lowest there, nor its charge the stable one. The cell has one defect for about 100 O, and a uniform background cancels any charge. Its O are matched to the perfect film's by the least movement, which also names any vacant site, and a distance from the defect is from the nearest of that site and its H. r²SCAN and LAK are meta-GGAs, and HSE06 is a screened hybrid. A quadrupole coupling, as NMR sees it, is C_Q = eQV_zz/h, where V_zz is the largest principal value in size of the electric field gradient at the nucleus, with the atoms at rest and no spin. η is that tensor's asymmetry, from 0 to 1, and near 1 the sign of C_Q means little. Q is 2.85783 for ²H, −25.58 for ¹⁷O, 772 for ¹¹⁵In, 107 for ⁷¹Ga and 122 for ⁶⁷Zn, in mb (Pyykkö, Mol. Phys. 116, 1328, 2018), the last good to 8%. The cores are frozen, so their polarisation is left out. The atoms described are any H, any hydroxyl's O, the nearest metal to any H on metal and, where electrons are trapped, the nearby metal or pair of metals whose spheres gain most s electrons in r²SCAN. Beside an H, those must also match the metals that hold the electrons in our DFT code. If that leaves no O or no metal, the most changed one is added, which is that within 4 Å whose 1s level the defect moves most, up or down. In, Ga and Zn count as bonded to O within 2.65, 2.35 and 2.5 Å, and to H within 2.45, 2.2 and 2.25, and H to O within 1.3. Against PySCF's r²SCAN with all electrons in 11 small molecules, the gradients at In, Ga and Zn were on average 10 to 12% too small with the usual potentials, and 2 to 4% with semicore ones, which free the next s and p shells. With either they were about 4% too small at O, and 3% too large at H. In four cells of amorphous InGaZnO₄, semicore potentials raised In's by 10%, Ga's by 9% and Zn's by 4%. No value here is corrected for that. In five defects' cells with the usual potentials, a cutoff of 600 eV or four k-points moved an element's in r²SCAN by under 1% on average. No larger cell was tried, and no second code has repeated a film. Against seven measured couplings of Zn, Ga and O in crystalline oxides and hydroxides, r²SCAN's median miss was 20%, which misses our bar of 15%, LAK's 20% and HSE06's 18%. r²SCAN's were 20 to 26% too small at three Ga, 43% at the one Zn, and up to 17% too large at three O. With semicore potentials, which we tried afterwards, its median miss was 18%. We found none at In or H, or in a film."], "members": [{"r²SCAN": 0.212, "LAK": 0.21, "HSE06": 0.212}, {"r²SCAN": 0.187, "LAK": 0.185, "HSE06": 0.187}, {"r²SCAN": 0.27, "LAK": 0.269, "HSE06": 0.271}, {"r²SCAN": 0.227, "LAK": 0.226, "HSE06": 0.227}, {"r²SCAN": 0.286, "LAK": 0.287, "HSE06": 0.289}, {"r²SCAN": 0.296, "LAK": 0.297, "HSE06": 0.298}]}, {"quantity": "the size of ¹⁷O's C_Q at a hydroxyl's O at charge +2, in MHz", "methods_and_checks": ["Plane-wave PAW DFT in VASP 6.6.1, with the potentials In_d, Ga_d_GW, Zn, O and H, at 450 eV, in a periodic amorphous cell of about 72 metal atoms, made self-consistent at the one k-point (¼, ¼, ¼). Each run begins with a rough one in PBEsol, which in a charged cell gives a BRMIX warning, as it starts from neutral atoms. Every run is a single point at a structure that r²SCAN relaxed in our DFT code, in a cell that a learned potential had quenched. A defect's structure is a minimum from a search about one site. It needn't be the lowest there, nor its charge the stable one. The cell has one defect for about 100 O, and a uniform background cancels any charge. Its O are matched to the perfect film's by the least movement, which also names any vacant site, and a distance from the defect is from the nearest of that site and its H. r²SCAN and LAK are meta-GGAs, and HSE06 is a screened hybrid. A quadrupole coupling, as NMR sees it, is C_Q = eQV_zz/h, where V_zz is the largest principal value in size of the electric field gradient at the nucleus, with the atoms at rest and no spin. η is that tensor's asymmetry, from 0 to 1, and near 1 the sign of C_Q means little. Q is 2.85783 for ²H, −25.58 for ¹⁷O, 772 for ¹¹⁵In, 107 for ⁷¹Ga and 122 for ⁶⁷Zn, in mb (Pyykkö, Mol. Phys. 116, 1328, 2018), the last good to 8%. The cores are frozen, so their polarisation is left out. The atoms described are any H, any hydroxyl's O, the nearest metal to any H on metal and, where electrons are trapped, the nearby metal or pair of metals whose spheres gain most s electrons in r²SCAN. Beside an H, those must also match the metals that hold the electrons in our DFT code. If that leaves no O or no metal, the most changed one is added, which is that within 4 Å whose 1s level the defect moves most, up or down. In, Ga and Zn count as bonded to O within 2.65, 2.35 and 2.5 Å, and to H within 2.45, 2.2 and 2.25, and H to O within 1.3. Against PySCF's r²SCAN with all electrons in 11 small molecules, the gradients at In, Ga and Zn were on average 10 to 12% too small with the usual potentials, and 2 to 4% with semicore ones, which free the next s and p shells. With either they were about 4% too small at O, and 3% too large at H. In four cells of amorphous InGaZnO₄, semicore potentials raised In's by 10%, Ga's by 9% and Zn's by 4%. No value here is corrected for that. In five defects' cells with the usual potentials, a cutoff of 600 eV or four k-points moved an element's in r²SCAN by under 1% on average. No larger cell was tried, and no second code has repeated a film. Against seven measured couplings of Zn, Ga and O in crystalline oxides and hydroxides, r²SCAN's median miss was 20%, which misses our bar of 15%, LAK's 20% and HSE06's 18%. r²SCAN's were 20 to 26% too small at three Ga, 43% at the one Zn, and up to 17% too large at three O. With semicore potentials, which we tried afterwards, its median miss was 18%. We found none at In or H, or in a film."], "members": [{"member": "cell 1, site 154, O 125 (In2)", "r²SCAN": 5.61, "LAK": 5.52, "HSE06": 5.78}, {"member": "cell 2, site 96, O 104 (In2Zn)", "r²SCAN": 4.32, "LAK": 4.56, "HSE06": 4.37}, {"member": "cell 3, site 97, O 77 (InZn2)", "r²SCAN": 6.17, "LAK": 6.49, "HSE06": 6.2}, {"member": "cell 4, site 146, O 153 (InZn)", "r²SCAN": 4.73, "LAK": 4.93, "HSE06": 4.86}, {"member": "cell 5, site 74, O 121 (In2Zn)", "r²SCAN": 5.83, "LAK": 6.24, "HSE06": 5.78}, {"member": "cell 6, site 146, O 110 (In2)", "r²SCAN": 6.52, "LAK": 6.88, "HSE06": 6.48}]}, {"quantity": "the size of ¹⁷O's C_Q at the most changed O within 4 Å at charge 0, in MHz", "methods_and_checks": ["Plane-wave PAW DFT in VASP 6.6.1, with the potentials In_d, Ga_d_GW, Zn, O and H, at 450 eV, in a periodic amorphous cell of about 72 metal atoms, made self-consistent at the one k-point (¼, ¼, ¼). Each run begins with a rough one in PBEsol, which in a charged cell gives a BRMIX warning, as it starts from neutral atoms. Every run is a single point at a structure that r²SCAN relaxed in our DFT code, in a cell that a learned potential had quenched. A defect's structure is a minimum from a search about one site. It needn't be the lowest there, nor its charge the stable one. The cell has one defect for about 100 O, and a uniform background cancels any charge. Its O are matched to the perfect film's by the least movement, which also names any vacant site, and a distance from the defect is from the nearest of that site and its H. r²SCAN and LAK are meta-GGAs, and HSE06 is a screened hybrid. A quadrupole coupling, as NMR sees it, is C_Q = eQV_zz/h, where V_zz is the largest principal value in size of the electric field gradient at the nucleus, with the atoms at rest and no spin. η is that tensor's asymmetry, from 0 to 1, and near 1 the sign of C_Q means little. Q is 2.85783 for ²H, −25.58 for ¹⁷O, 772 for ¹¹⁵In, 107 for ⁷¹Ga and 122 for ⁶⁷Zn, in mb (Pyykkö, Mol. Phys. 116, 1328, 2018), the last good to 8%. The cores are frozen, so their polarisation is left out. The atoms described are any H, any hydroxyl's O, the nearest metal to any H on metal and, where electrons are trapped, the nearby metal or pair of metals whose spheres gain most s electrons in r²SCAN. Beside an H, those must also match the metals that hold the electrons in our DFT code. If that leaves no O or no metal, the most changed one is added, which is that within 4 Å whose 1s level the defect moves most, up or down. In, Ga and Zn count as bonded to O within 2.65, 2.35 and 2.5 Å, and to H within 2.45, 2.2 and 2.25, and H to O within 1.3. Against PySCF's r²SCAN with all electrons in 11 small molecules, the gradients at In, Ga and Zn were on average 10 to 12% too small with the usual potentials, and 2 to 4% with semicore ones, which free the next s and p shells. With either they were about 4% too small at O, and 3% too large at H. In four cells of amorphous InGaZnO₄, semicore potentials raised In's by 10%, Ga's by 9% and Zn's by 4%. No value here is corrected for that. In five defects' cells with the usual potentials, a cutoff of 600 eV or four k-points moved an element's in r²SCAN by under 1% on average. No larger cell was tried, and no second code has repeated a film. Against seven measured couplings of Zn, Ga and O in crystalline oxides and hydroxides, r²SCAN's median miss was 20%, which misses our bar of 15%, LAK's 20% and HSE06's 18%. r²SCAN's were 20 to 26% too small at three Ga, 43% at the one Zn, and up to 17% too large at three O. With semicore potentials, which we tried afterwards, its median miss was 18%. We found none at In or H, or in a film."], "members": [{"member": "cell 1, site 154, O 126 (In2Zn2)", "r²SCAN": 4.41, "LAK": 4.07, "HSE06": 4.74}, {"note": "Its form lies over another that a wider search found at its site.", "r²SCAN": 4.46, "LAK": 4.14, "HSE06": 4.7}, {"member": "cell 2, site 96, from a later search, O 134 (In2Zn)", "note": "Its form leaves a lasting rearrangement of the film.", "r²SCAN": 3.57, "LAK": 3.43, "HSE06": 3.7}, {"member": "cell 3, site 97, O 110 (In2Zn2)", "note": "Its form leaves a lasting rearrangement of the film.", "r²SCAN": 2.39, "LAK": 2.32, "HSE06": 2.49}, {"member": "cell 4, site 146, O 138 (In2Zn)", "r²SCAN": 5.68, "LAK": 5.36, "HSE06": 6.01}, {"member": "cell 5, site 74, O 146 (InZn3)", "r²SCAN": 3.22, "LAK": 3.14, "HSE06": 3.31}, {"member": "cell 6, site 146, O 143 (In2Zn)", "r²SCAN": 3.6, "LAK": 3.31, "HSE06": 3.76}, {"r²SCAN": 1.64, "LAK": 1.6, "HSE06": 1.64}], "agreement": {"margin": 0.02, "all methods": {"on_each_member's_sign": {"agree": 8, "disagree": 0}, "on_each_pair's_order": {"agree": 26, "disagree": 2}}, "LAK against r²SCAN": {"on_each_member's_sign": {"agree": 8, "disagree": 0}, "on_each_pair's_order": {"agree": 27, "disagree": 1}, "mean_difference": -0.2, "mean_absolute_difference_as_percent_of_the_mean_size": 5.5, "mean_absolute_difference_in_changes_between_members_as_percent_of_their_mean_size": 10.0}, "HSE06 against r²SCAN": {"on_each_member's_sign": {"agree": 8, "disagree": 0}, "on_each_pair's_order": {"agree": 27, "disagree": 1}, "mean_difference": 0.173, "mean_absolute_difference_as_percent_of_the_mean_size": 4.8, "mean_absolute_difference_in_changes_between_members_as_percent_of_their_mean_size": 9.4}}}, {"quantity": "the size of ⁶⁷Zn's C_Q at the nearest metal to an H on metal at charge 0, in MHz", "methods_and_checks": ["Plane-wave PAW DFT in VASP 6.6.1, with the potentials In_d, Ga_d_GW, Zn, O and H, at 450 eV, in a periodic amorphous cell of about 72 metal atoms, made self-consistent at the one k-point (¼, ¼, ¼). Each run begins with a rough one in PBEsol, which in a charged cell gives a BRMIX warning, as it starts from neutral atoms. Every run is a single point at a structure that r²SCAN relaxed in our DFT code, in a cell that a learned potential had quenched. A defect's structure is a minimum from a search about one site. It needn't be the lowest there, nor its charge the stable one. The cell has one defect for about 100 O, and a uniform background cancels any charge. Its O are matched to the perfect film's by the least movement, which also names any vacant site, and a distance from the defect is from the nearest of that site and its H. r²SCAN and LAK are meta-GGAs, and HSE06 is a screened hybrid. A quadrupole coupling, as NMR sees it, is C_Q = eQV_zz/h, where V_zz is the largest principal value in size of the electric field gradient at the nucleus, with the atoms at rest and no spin. η is that tensor's asymmetry, from 0 to 1, and near 1 the sign of C_Q means little. Q is 2.85783 for ²H, −25.58 for ¹⁷O, 772 for ¹¹⁵In, 107 for ⁷¹Ga and 122 for ⁶⁷Zn, in mb (Pyykkö, Mol. Phys. 116, 1328, 2018), the last good to 8%. The cores are frozen, so their polarisation is left out. The atoms described are any H, any hydroxyl's O, the nearest metal to any H on metal and, where electrons are trapped, the nearby metal or pair of metals whose spheres gain most s electrons in r²SCAN. Beside an H, those must also match the metals that hold the electrons in our DFT code. If that leaves no O or no metal, the most changed one is added, which is that within 4 Å whose 1s level the defect moves most, up or down. In, Ga and Zn count as bonded to O within 2.65, 2.35 and 2.5 Å, and to H within 2.45, 2.2 and 2.25, and H to O within 1.3. Against PySCF's r²SCAN with all electrons in 11 small molecules, the gradients at In, Ga and Zn were on average 10 to 12% too small with the usual potentials, and 2 to 4% with semicore ones, which free the next s and p shells. With either they were about 4% too small at O, and 3% too large at H. In four cells of amorphous InGaZnO₄, semicore potentials raised In's by 10%, Ga's by 9% and Zn's by 4%. No value here is corrected for that. In five defects' cells with the usual potentials, a cutoff of 600 eV or four k-points moved an element's in r²SCAN by under 1% on average. No larger cell was tried, and no second code has repeated a film. Against seven measured couplings of Zn, Ga and O in crystalline oxides and hydroxides, r²SCAN's median miss was 20%, which misses our bar of 15%, LAK's 20% and HSE06's 18%. r²SCAN's were 20 to 26% too small at three Ga, 43% at the one Zn, and up to 17% too large at three O. With semicore potentials, which we tried afterwards, its median miss was 18%. We found none at In or H, or in a film."], "members": [{"member": "cell 1, site 154, Zn 65 (5 O and 1 H)", "r²SCAN": 15.6, "LAK": 16.7}, {"member": "cell 1, site 154, Zn 66 (3 O and 1 H)", "r²SCAN": 22.6, "LAK": 22.7, "HSE06": 23.0}, {"member": "cell 2, site 96, Zn 41 (3 O and 1 H)", "note": "Its form lies over another that a wider search found at its site.", "r²SCAN": 14.4, "LAK": 14.5, "HSE06": 14.8}, {"member": "cell 2, site 96, Zn 56 (3 O and 1 H)", "note": "Its form lies over another that a wider search found at its site.", "r²SCAN": 23.2, "LAK": 23.3, "HSE06": 23.7}, {"member": "cell 2, site 96, from a later search, Zn 41 (3 O and 1 H)", "note": "Its form leaves a lasting rearrangement of the film.", "r²SCAN": 11.0, "LAK": 10.7, "HSE06": 11.4}, {"member": "cell 2, site 96, from a later search, Zn 56 (3 O and 1 H)", "note": "Its form leaves a lasting rearrangement of the film.", "r²SCAN": 16.5, "LAK": 16.4, "HSE06": 16.8}, {"member": "cell 3, site 97, Zn 30 (4 O and 1 H)", "note": "Its form leaves a lasting rearrangement of the film.", "r²SCAN": 19.3, "LAK": 19.8, "HSE06": 20.7}, {"member": "cell 4, site 146, Zn 51 (4 O and 1 H)", "r²SCAN": 8.2, "LAK": 8.5, "HSE06": 8.3}, {"member": "cell 4, site 146, Zn 66 (3 O and 1 H)", "r²SCAN": 15.0, "LAK": 15.0, "HSE06": 15.1}, {"member": "cell 5, site 74, Zn 45 (3 O and 1 H)", "r²SCAN": 29.1, "LAK": 29.7, "HSE06": 29.5}, {"member": "cell 5, site 74, Zn 62 (4 O and 1 H)", "r²SCAN": 22.2, "LAK": 23.0, "HSE06": 22.8}, {"member": "cell 6, site 146, Zn 60 (3 O and 1 H)", "r²SCAN": 18.4, "LAK": 19.0, "HSE06": 18.9}, {"r²SCAN": 18.6, "LAK": 18.8, "HSE06": 18.9}]}, {"quantity": "the size of ⁶⁷Zn's C_Q at the nearest metal to an H on metal at charge +2, in MHz", "methods_and_checks": ["Plane-wave PAW DFT in VASP 6.6.1, with the potentials In_d, Ga_d_GW, Zn, O and H, at 450 eV, in a periodic amorphous cell of about 72 metal atoms, made self-consistent at the one k-point (¼, ¼, ¼). Each run begins with a rough one in PBEsol, which in a charged cell gives a BRMIX warning, as it starts from neutral atoms. Every run is a single point at a structure that r²SCAN relaxed in our DFT code, in a cell that a learned potential had quenched. A defect's structure is a minimum from a search about one site. It needn't be the lowest there, nor its charge the stable one. The cell has one defect for about 100 O, and a uniform background cancels any charge. Its O are matched to the perfect film's by the least movement, which also names any vacant site, and a distance from the defect is from the nearest of that site and its H. r²SCAN and LAK are meta-GGAs, and HSE06 is a screened hybrid. A quadrupole coupling, as NMR sees it, is C_Q = eQV_zz/h, where V_zz is the largest principal value in size of the electric field gradient at the nucleus, with the atoms at rest and no spin. η is that tensor's asymmetry, from 0 to 1, and near 1 the sign of C_Q means little. Q is 2.85783 for ²H, −25.58 for ¹⁷O, 772 for ¹¹⁵In, 107 for ⁷¹Ga and 122 for ⁶⁷Zn, in mb (Pyykkö, Mol. Phys. 116, 1328, 2018), the last good to 8%. The cores are frozen, so their polarisation is left out. The atoms described are any H, any hydroxyl's O, the nearest metal to any H on metal and, where electrons are trapped, the nearby metal or pair of metals whose spheres gain most s electrons in r²SCAN. Beside an H, those must also match the metals that hold the electrons in our DFT code. If that leaves no O or no metal, the most changed one is added, which is that within 4 Å whose 1s level the defect moves most, up or down. In, Ga and Zn count as bonded to O within 2.65, 2.35 and 2.5 Å, and to H within 2.45, 2.2 and 2.25, and H to O within 1.3. Against PySCF's r²SCAN with all electrons in 11 small molecules, the gradients at In, Ga and Zn were on average 10 to 12% too small with the usual potentials, and 2 to 4% with semicore ones, which free the next s and p shells. With either they were about 4% too small at O, and 3% too large at H. In four cells of amorphous InGaZnO₄, semicore potentials raised In's by 10%, Ga's by 9% and Zn's by 4%. No value here is corrected for that. In five defects' cells with the usual potentials, a cutoff of 600 eV or four k-points moved an element's in r²SCAN by under 1% on average. No larger cell was tried, and no second code has repeated a film. Against seven measured couplings of Zn, Ga and O in crystalline oxides and hydroxides, r²SCAN's median miss was 20%, which misses our bar of 15%, LAK's 20% and HSE06's 18%. r²SCAN's were 20 to 26% too small at three Ga, 43% at the one Zn, and up to 17% too large at three O. With semicore potentials, which we tried afterwards, its median miss was 18%. We found none at In or H, or in a film."], "members": [{"member": "cell 1, site 154, Zn 66 (3 O and 1 H)", "r²SCAN": 30.3, "LAK": 30.5, "HSE06": 30.6}, {"member": "cell 2, site 96, Zn 41 (3 O and 1 H)", "r²SCAN": 20.7, "LAK": 21.0, "HSE06": 21.8}, {"member": "cell 4, site 146, Zn 66 (3 O and 1 H)", "r²SCAN": 10.2, "LAK": 10.3, "HSE06": 10.3}, {"member": "cell 5, site 74, Zn 45 (3 O and 1 H)", "r²SCAN": 23.2, "LAK": 23.4, "HSE06": 24.2}, {"member": "cell 6, site 146, Zn 60 (3 O and 1 H)", "r²SCAN": 15.3, "LAK": 15.7, "HSE06": 15.9}]}, {"quantity": "the size of ¹¹⁵In's C_Q at the nearest metal to an H on metal at charge 0, in MHz", "methods_and_checks": ["Plane-wave PAW DFT in VASP 6.6.1, with the potentials In_d, Ga_d_GW, Zn, O and H, at 450 eV, in a periodic amorphous cell of about 72 metal atoms, made self-consistent at the one k-point (¼, ¼, ¼). Each run begins with a rough one in PBEsol, which in a charged cell gives a BRMIX warning, as it starts from neutral atoms. Every run is a single point at a structure that r²SCAN relaxed in our DFT code, in a cell that a learned potential had quenched. A defect's structure is a minimum from a search about one site. It needn't be the lowest there, nor its charge the stable one. The cell has one defect for about 100 O, and a uniform background cancels any charge. Its O are matched to the perfect film's by the least movement, which also names any vacant site, and a distance from the defect is from the nearest of that site and its H. r²SCAN and LAK are meta-GGAs, and HSE06 is a screened hybrid. A quadrupole coupling, as NMR sees it, is C_Q = eQV_zz/h, where V_zz is the largest principal value in size of the electric field gradient at the nucleus, with the atoms at rest and no spin. η is that tensor's asymmetry, from 0 to 1, and near 1 the sign of C_Q means little. Q is 2.85783 for ²H, −25.58 for ¹⁷O, 772 for ¹¹⁵In, 107 for ⁷¹Ga and 122 for ⁶⁷Zn, in mb (Pyykkö, Mol. Phys. 116, 1328, 2018), the last good to 8%. The cores are frozen, so their polarisation is left out. The atoms described are any H, any hydroxyl's O, the nearest metal to any H on metal and, where electrons are trapped, the nearby metal or pair of metals whose spheres gain most s electrons in r²SCAN. Beside an H, those must also match the metals that hold the electrons in our DFT code. If that leaves no O or no metal, the most changed one is added, which is that within 4 Å whose 1s level the defect moves most, up or down. In, Ga and Zn count as bonded to O within 2.65, 2.35 and 2.5 Å, and to H within 2.45, 2.2 and 2.25, and H to O within 1.3. Against PySCF's r²SCAN with all electrons in 11 small molecules, the gradients at In, Ga and Zn were on average 10 to 12% too small with the usual potentials, and 2 to 4% with semicore ones, which free the next s and p shells. With either they were about 4% too small at O, and 3% too large at H. In four cells of amorphous InGaZnO₄, semicore potentials raised In's by 10%, Ga's by 9% and Zn's by 4%. No value here is corrected for that. In five defects' cells with the usual potentials, a cutoff of 600 eV or four k-points moved an element's in r²SCAN by under 1% on average. No larger cell was tried, and no second code has repeated a film. Against seven measured couplings of Zn, Ga and O in crystalline oxides and hydroxides, r²SCAN's median miss was 20%, which misses our bar of 15%, LAK's 20% and HSE06's 18%. r²SCAN's were 20 to 26% too small at three Ga, 43% at the one Zn, and up to 17% too large at three O. With semicore potentials, which we tried afterwards, its median miss was 18%. We found none at In or H, or in a film."], "members": [{"member": "cell 3, site 97, In 21 (4 O and 1 H)", "note": "Its form leaves a lasting rearrangement of the film.", "r²SCAN": 262.0, "LAK": 259.0, "HSE06": 277.0}, {"member": "cell 6, site 146, In 14 (5 O and 1 H)", "r²SCAN": 162.0, "LAK": 162.0, "HSE06": 166.0}, {"r²SCAN": 274.0, "LAK": 272.0, "HSE06": 288.0}], "agreement": {"margin": 2.0, "all methods": {"on_each_member's_sign": {"agree": 3, "disagree": 0}, "on_each_pair's_order": {"agree": 3, "disagree": 0}}, "LAK against r²SCAN": {"on_each_member's_sign": {"agree": 3, "disagree": 0}, "on_each_pair's_order": {"agree": 3, "disagree": 0}, "mean_difference": -1.67, "mean_absolute_difference_as_percent_of_the_mean_size": 0.7, "mean_absolute_difference_in_changes_between_members_as_percent_of_their_mean_size": 2.7}, "HSE06 against r²SCAN": {"on_each_member's_sign": {"agree": 3, "disagree": 0}, "on_each_pair's_order": {"agree": 3, "disagree": 0}, "mean_difference": 11.0, "mean_absolute_difference_as_percent_of_the_mean_size": 4.7, "mean_absolute_difference_in_changes_between_members_as_percent_of_their_mean_size": 9.8}}}]}